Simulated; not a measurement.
{"formula": "Mg2Zn2In", "space_group": "P4/mbm", "property": "plasma frequency and Fermi velocity", "method": {"name": "r²SCAN", "program": "The DFT code and BoltzTraP2 26.3.1", "known_error": "In our tests on 28 metals, its plasma frequencies missed the measured ones by 13% in the median and were mostly too high, most of all in the magnets Fe and FeSn, at 1.7 and 2.6 times the measured."}, "notes": ["BoltzTraP2 interpolated the bands from 693 irreducible k-points. The sums over the Fermi surface are at 300 K, without spin–orbit coupling. The plasma frequency is Drude's, unscreened. All electrons are taken to have one mean free path λ, which isn't calculated. Correlations that make electrons heavier are left out."], "structure": {"cell": {"a": 6.875, "c": 4.127}, "sites": [["Mg", "4g", 0.1668, 0.6668, 0], ["Zn", "4h", 0.3734, 0.8734, 0.5], ["In", "2b", 0, 0, 0.5]], "relaxed_in": "r²SCAN", "starting_structure": "a calculated one from the Alexandria database"}, "values": {"plasma_frequency_eV": 7.15, "rms_fermi_velocity_1e5_m_per_s": 10.8, "resistivity_times_mean_free_path_1e-16_ohm_m2": 11.2, "lowest_plasma_frequency_eV": 6.31, "highest_plasma_frequency_eV": 8.58, "resistivity_times_mean_free_path_along_best_axis_1e-16_ohm_m2": 8.35, "resistivity_times_mean_free_path_along_worst_axis_1e-16_ohm_m2": 13.5}, "ground_state": {"method": "r²SCAN", "program": "dft", "energy_above_hull_meV_per_atom": 78, "magnetic_order": "none"}, "notes_on_the_results": {"notes": ["The plasma frequency is 6.31 eV in the ab plane and 8.58 along c, with a root mean square of 7.15. On their own k-mesh, these sums have 0.32 states per eV and atom at the Fermi level.", "The resistivity times λ is 13.5 × 10⁻¹⁶ Ω m² in the ab plane and 8.35 along c, with a harmonic mean of 11.2."]}, "run_times": {"this_property": ["r²SCAN single point with band energies (10 atoms, 216 k-points, bands at 54 k-points): 44 s on 4 vCPUs (Intel Xeon).", "r²SCAN single point with band energies, 6 runs (10 atoms, 216 k-points): from 11 s (bands at 115 k-points) to 32 s (bands at 320 k-points) on 16 vCPUs (Intel Xeon), summing to 2.1 min.", "BoltzTraP2, band interpolation and Boltzmann transport, 4 runs (10 atoms): from 13 s (6 bands, 54 irreducible k-points) to 20 s (7 bands, 693 irreducible k-points) on 4 vCPUs, summing to 66 s.", "Together these used 41 vCPU-minutes."]}}